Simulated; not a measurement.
{"formula": "ZnBe3O4", "space_group": "I-42m", "property": "Seebeck coefficient against doping and temperature", "of": {"carriers": "electrons"}, "method": {"name": "Boltzmann equation at a constant relaxation time, on r²SCAN's bands with spin–orbit coupling", "program": "The DFT code and BoltzTraP2 26.3.1", "known_error": "In our only tests with gaps over 1 eV in r²SCAN, on three oxides and TiCoSb, whose gaps reach 2.2 eV, it fell short of all 14 measured coefficients, typically by a third."}, "notes": ["BoltzTraP2 interpolated the bands from 208 k-points that symmetry leaves distinct, and misses further points near the edges by about 1 meV.", "Each mass is that of one parabolic band with as many electrons and the same conductivity or Seebeck coefficient.", "The values without an axis are for grains of all orientations side by side.", "While one sign of carrier conducts, the coefficient depends on how the relaxation time changes with energy, and not on its length. The second set of values has scattering in proportion to the density of states, which in doped crystals missed measurements by more, nearly always falling short, and sometimes had the wrong sign.", "The highest power factor is sought among the dopings of 10¹⁷ to 10²¹ per cm³ that give the coefficient the carriers' own sign, and leave the Fermi level within 0.5 eV of the gap.", "Doping only moves the Fermi level in the static crystal's bands, which is crude at 10²¹ per cm³. Phonon drag and polarons are left out, and whether the crystal can be so doped or so heated isn't calculated.", "The remaining notes are on the crystal's structure and ground state.", "The gap in r²SCAN is typically 20 to 30% too narrow, by our tests."], "caution": "Some of these results are doubtful; see the notes after them.", "values": {"net_doping_per_cm3": [1e+18, 1e+19, 1e+20, 1e+21], "seebeck_coefficient_microvolt_per_K": {"300 K": [-390, -201, -62, null], "600 K": [-481, -286, -115, null], "900 K": [-534, -338, -156, null]}, "seebeck_coefficient_with_scattering_by_density_of_states_microvolt_per_K": {"300 K": [-341, -159, -39, null], "600 K": [-432, -239, -79, null], "900 K": [-484, -288, -113, null]}, "seebeck_coefficient_by_axis_microvolt_per_K": {"a": {"300 K": [-390, -201, -62, null], "600 K": [-481, -286, -115, null], "900 K": [-534, -338, -156, null]}, "c": {"300 K": [-391, -201, -63, null], "600 K": [-481, -286, -115, null], "900 K": [-535, -338, -156, null]}}, "conductivity_over_relaxation_time_1e18_per_ohm_m_s": {"300 K": [0.062, 0.61, 5.8, null], "600 K": [0.06, 0.59, 5.7, null], "900 K": [0.058, 0.58, 5.6, null]}, "conductivity_over_relaxation_time_by_axis_1e18_per_ohm_m_s": {"a": {"300 K": [0.063, 0.62, 5.9, null], "600 K": [0.061, 0.6, 5.8, null], "900 K": [0.059, 0.59, 5.7, null]}, "c": {"300 K": [0.06, 0.59, 5.7, null], "600 K": [0.058, 0.58, 5.6, null], "900 K": [0.056, 0.56, 5.4, null]}}, "fermi_level_above_the_conduction_band_bottom_eV": {"300 K": [-0.05, 0.02, 0.17, null], "600 K": [-0.16, -0.03, 0.15, null], "900 K": [-0.29, -0.1, 0.13, null]}, "conductivity_mass_in_electron_masses": {"300 K": [0.46, 0.46, 0.48, null], "600 K": [0.47, 0.47, 0.49, null], "900 K": [0.49, 0.49, 0.5, null]}, "seebeck_mass_in_electron_masses": {"300 K": [0.45, 0.45, 0.46, null], "600 K": [0.45, 0.45, 0.46, null], "900 K": [0.46, 0.46, 0.46, null]}, "highest_power_factor_over_relaxation_time_1e10_W_per_m_K2_s": {"300 K": 2.8, "600 K": 7.7, "900 K": 14}, "doping_at_that_power_factor_per_cm3": {"300 K": 3e+19, "600 K": 8e+19, "900 K": 1e+20}, "seebeck_coefficient_at_that_power_factor_microvolt_per_K": {"300 K": -130, "600 K": -132, "900 K": -136}, "gap_of_these_bands_eV": 5.16}, "structure": {"cell": {"a": 4.021, "c": 7.839}, "sites": [["Zn", "2a", 0, 0, 0], ["Be", "2b", 0, 0, 0.5], ["Be", "4d", 0, 0.5, 0.25], ["O", "8i", 0.2209, 0.2209, 0.3631]], "relaxed_in": "r²SCAN", "starting_structure": "a calculated one from the Materials Project"}, "ground_state": {"method": "r²SCAN", "program": "dft", "energy_above_hull_meV_per_atom": 83, "magnetic_order": "none"}, "notes_on_the_results": {"notes": ["The bands have a gap of 5.16 eV, against a gap of 5.16 eV without spin–orbit coupling.", "Within 0.3 eV of their bottom, the conduction bands have minima at Γ (one valley).", "A null Seebeck coefficient at one doping is where the Fermi level would lie over 0.5 eV beyond the gap, which wasn't calculated."]}, "run_times": {"this_property": ["r²SCAN+SOC single point with band energies, 2 runs (8 atoms, 128 k-points): 9 s (bands at 66 k-points) and 9 s (bands at 141 k-points) on 16 vCPUs (AMD EPYC).", "r²SCAN+SOC single point with band energies (8 atoms, 128 k-points, bands at 29 k-points): 8 s on 4 vCPUs (AMD EPYC).", "BoltzTraP2, band interpolation and Boltzmann transport (8 atoms, 8 bands, 208 irreducible k-points): 7 s on 4 vCPUs (AMD EPYC).", "BoltzTraP2, band interpolation and search for valleys (8 atoms, 8 bands, 208 irreducible k-points): 4 s on 4 vCPUs (AMD EPYC).", "Together these used 6.1 vCPU-minutes."]}}